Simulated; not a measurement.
{"formula": "CaLaRhPt", "space_group": "Amm2", "property": "optical response and colour of a metal", "method": {"name": "r²SCAN", "program": "dft", "known_error": "In our tests on 21 metals, its reflectance near 633 nm missed the measured one by 4 percentage points in the median, but by 19 to 28 in copper, TiN and AuAl₂, and in an earlier test by 38 in VN."}, "notes": ["The spectrum is that of independent particles, without local fields or spin–orbit coupling. The free electrons' damping isn't calculated, but taken as 0.1 eV. The transitions between bands are smeared by 0.1 eV, and their lifetimes, which would smooth peaks and dips, are left out.", "A reflectance is a flat surface's at normal incidence, and the colour is that of its mirror reflection in daylight. They and ε are means over polarisations. The film is free-standing and has that mean ε, and the sunlight is AM1.5G. The sphere is far smaller than the wavelength, and a value for a range is a mean over photon energy.", "r²SCAN misplaces the f levels of La, so the transitions from or to them are unreliable.", "The lowest plasmon is taken as the first energy at which ε₁ rises through zero with an ε₂ under 2, or under 5 if that zero is sharp. The strongest peak of energy loss can lie far higher. Over 8 eV ε₁ often grazes zero, so the plasmon can be many eV wide, and another zero could have counted. Its energy hasn't been tested against measurement."], "structure": {"cell": {"a": 4.21, "b": 3.984, "c": 11.1}, "sites": [["Ca", "2a", 0, 0, 0], ["La", "2b", 0.5, 0, 0.2809], ["Rh", "2a", 0, 0, 0.7221], ["Pt", "2b", 0.5, 0, 0.5587]], "relaxed_in": "r²SCAN", "starting_structure": "a calculated one from the Alexandria database"}, "values": {"unscreened_plasma_energy_of_free_electrons_eV": 1.67, "least_unscreened_plasma_energy_over_polarisations_eV": 1.2, "polarisation_of_plasmon_and_onset": "along a", "lowest_plasmon_eV": 10.96, "interband_onset_eV": null, "reflectance_percent": {"450 nm": 54, "550 nm": 53, "633 nm": 54, "650 nm": 55}, "permittivity_at_633_nm": {"ε1": 2.4, "ε2": 22}, "interband_ε2": {"0.5 eV": 40, "0.75 eV": 38, "1 eV": 36, "1.25 eV": 34, "1.5 eV": 23, "2 eV": 22, "3 eV": 13, "5 eV": 6.7}, "colour_CIELAB": {"L*": 78, "a*": 0, "b*": 1, "C*": 1}, "sunlight_absorbed_by_an_opaque_piece_percent": 45, "daylight_through_a_10_nm_film_percent": 22, "width_of_hyperbolic_range_eV": 0.0, "absorption_of_a_small_sphere_in_water_um2_per_um3": {"400 to 700 nm": 14, "700 to 1350 nm": 4.2}, "mean_interband_ε2_from_800_to_2500_nm": 34}, "ground_state": {"method": "r²SCAN", "program": "dft", "energy_above_hull_meV_per_atom": 47, "magnetic_order": "none"}, "notes_on_the_results": {"notes": ["The free electrons' plasma energy is 1.67 eV (2.3 along a, 1.2 along b and 1.2 along c). The plasmon is given for light polarised along a, where the crystal conducts best. That polarisation's ε₁ first rises through zero at 0.19 eV, but with an ε₂ of 140 that is too damped to count as a plasmon. The lowest zero that is sharp, or has little loss, is the plasmon at 10.96 eV.", "For light polarised along a, the ε₂ of the transitions between bands is already over 1 at 0.3 eV, the lowest energy that is looked at, so no onset is given. A clear window, in which it stays under 1 just above the plasmon, is looked for only where the plasmon lies under 5 eV.", "At 633 nm, by axis, ε is −4.9 + 24i along a, 3.7 + 24i along b and 8.3 + 19i along c. Depending on the polarisation, it reflects 61% along a, 54% along b and 48% along c, a contrast of 12 points by the unrounded values.", "The absorption of a small sphere of it in water has no strong, clear peak between 0.5 and 5 eV, but rises to 81 μm² per μm³ by 5 eV. The sphere's plasmon needs ε₁ near −3.5 and a small ε₂.", "From 1.20 eV to 2.68 eV, ε₁ is negative for one polarisation and positive for another, and that is the widest of several such stretches. But to count as hyperbolic it has to be larger in size than ε₂ in both, and no such range is 0.05 eV wide. Within that stretch it comes nearest at 2.33 eV, where ε is −7.3 + 20i along a, 1.9 + 18i along b and 6.4 + 18i along c."]}, "run_times": {"this_property": ["r²SCAN single point with independent-particle optics (4 atoms, 672 k-points, 336-point k-mesh for the optics, 83 bands, k·p interpolation between the k-points): 90 s on 4 vCPUs (Intel Xeon)."]}}